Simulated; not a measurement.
{"formula": "Tl2CeSbS4", "space_group": "Imma", "property": "relaxed structure and formation energy", "method": {"name": "r²SCAN+rVV10", "program": "our DFT code"}, "notes": ["A learned potential took the relaxation's first steps, and DFT finished it. No distortion of lower symmetry was looked for, except any that an order of spins or orbitals brings, so the crystal may be unstable against one.", "The values with spin–orbit coupling rest on a further run, with no atom moved and the spins started along c. All the others leave it out. In our tests on six compounds, our DFT code and VASP differed by 0.01 eV per atom on average in the coupling's effect on the formation energy.", "The hull is built from a list of measured and predicted phases of these elements, in the same method. Most of those were relaxed by a learned potential and then loosely by DFT, which in a few left the potential's cell as it was.", "Without spin–orbit coupling, which lowers free atoms of Tl, Pb, Bi and Po, the cohesive energy is too high.", "A label such as Tl1 counts that element's sites, in the structure's order.", "The formation energy is relative to hcp Tl, fcc Ce, rhombohedral Sb and orthorhombic S₈.", "Our list of phases has no other structure of this formula, so none was compared.", "r²SCAN leaves the 4f electron of trivalent Ce at the Fermi level, which can make an insulator a metal. A partly filled 4f shell has several states in r²SCAN, and a calculation can end in one that is up to 0.1 eV per atom above the lowest.", "Its gap is called direct or indirect in the zone of the magnetic cell, which is twice as large as the crystal's primitive cell and folds its bands.", "Beside the open 4f shell of trivalent Ce, Eu or Yb, the gap in r²SCAN+rVV10 usually opens at the 4f levels, and was 4 to 8 times too narrow in our tests on five oxides.", "r²SCAN+rVV10 can choose the wrong magnetic order, or give one to a crystal that really has none.", "The moment on Ce is the spin alone, without the orbital moment, which opposes the spin and is usually larger."], "caution": "Some of these results are doubtful; see the notes after them.", "values": {"formation_energy_eV_per_atom": -1.003, "energy_above_hull_meV_per_atom": 49, "cohesive_energy_eV_per_atom": 4.02, "band_gap_eV": 0.1, "gap_is_direct": false, "least_direct_gap_eV": 0.19, "density_g_per_cm3": 6.24, "volume_Å3_per_atom": 26.58, "magnetic_order": "antiferromagnetic", "kind_of_order_is_decided_in_this_method": false, "net_moment_μB_per_formula_unit": 0.0, "formation_energy_with_spin_orbit_eV_per_atom": -0.963, "band_gap_with_spin_orbit_eV": 0.0, "dimensions_of_bonding": 3, "is_polar": false, "nearest_neighbours_Å": {"Sb–S": 2.78, "Ce–S": 2.85, "Tl–S": 3.13}, "neighbours": {"Tl1": "6 S (4 at 3.18 and 2 at 3.20 Å) [TlS₆ octahedron, angles 82 to 98°]", "Tl2": "6 S (2 at 3.13 and 4 at 3.14 Å) [TlS₆ octahedron, angles 83 to 97°]", "Ce": "6 S (4 at 2.85 and 2 at 2.86 Å) [CeS₆ octahedron, angles 82 to 98°]", "Sb": "6 S (2 at 2.78 and 4 at 2.81 Å) [SbS₆ octahedron, angles 83 to 97°]", "S1": "1 Sb at 2.78 Å, 2 Ce at 2.85 Å and 3 Tl (2 at 3.14 and 1 at 3.20 Å)", "S2": "2 Sb at 2.81 Å, 1 Ce at 2.86 Å and 3 Tl (1 at 3.13 and 2 at 3.18 Å)"}, "lowest_mixture_of_other_formulas": [{"formula": "TlSbS2", "space_group": "P-1", "share_of_atoms": 0.412, "formation_energy_eV_per_atom": -0.419}, {"formula": "Tl4CeS4", "space_group": "C2/m", "share_of_atoms": 0.331, "formation_energy_eV_per_atom": -1.008, "structure_is_from": "Alexandria"}, {"formula": "Ce3S5", "space_group": "Pnma", "share_of_atoms": 0.235, "formation_energy_eV_per_atom": -2.321, "structure_is_by_analogy": true}, {"formula": "Sb", "share_of_atoms": 0.022}], "energy_above_that_mixture_meV_per_atom": 49}, "structure": {"cell": {"a": 8.529, "b": 8.36, "c": 11.931}, "sites": [["Tl", "4a", 0, 0, 0], ["Tl", "4c", 0.25, 0.25, 0.25], ["Ce", "4d", 0.25, 0.25, 0.75], ["Sb", "4b", 0, 0, 0.5], ["S", "8h", 0, 0.0246, 0.7324], ["S", "8i", 0.2189, 0.25, 0.5112]], "relaxed_in": "r²SCAN+rVV10", "before_relaxation": {"source": "a calculated one from the Alexandria database", "space_group": "Imma", "cell": {"a": 8.513, "b": 8.544, "c": 12}, "sites": [["Tl", "4a", 0, 0, 0], ["Tl", "4c", 0.25, 0.25, 0.25], ["Ce", "4d", 0.25, 0.25, 0.75], ["Sb", "4b", 0, 0, 0.5], ["S", "8h", 0, 0.0298, 0.7329], ["S", "8i", 0.2179, 0.25, 0.5134]]}}, "notes_on_the_results": {"notes": ["The lowest orders that were compared lie within 1 meV per magnetic atom of each other, so in this method the crystal would order only below about 10 K, if at all, unless other pairs of spins couple more strongly.", "Through its 6 S, Tl1 shares edges with 6 Tl, 4 Ce and 2 Sb, and corners with 6 Sb. Through its 6 S, Tl2 shares edges with 6 Tl, 2 Ce and 4 Sb, and corners with 6 Ce. Through its 6 S, Ce shares edges with 6 Tl, 2 Ce and 4 Sb, and corners with 6 Tl. Through its 6 S, Sb shares edges with 6 Tl, 4 Ce and 2 Sb, and corners with 6 Tl.", "The magnetic order is undecided, since the lowest states are too close to rank with confidence.", "With spin–orbit coupling any gap is at most 0.05 eV."], "on_the_method": {"known_error": "On compounds with a large volume per atom in our tests, it missed measured formation enthalpies by 0.06 eV per atom and volumes by 1.7% on average. Its competing phases and elements may have used any of our builds. Put on one zero, their energies agreed within 0.13 meV per atom in nine of ten, but about one magnetic run in fifty ended in another state."}}, "run_times": {"relaxation_and_ground_state": ["The learned potential PET-MAD, first guess at the structure, which DFT may not use (16 atoms): 16 s on 4 vCPUs (AMD EPYC).", "Our DFT code, r²SCAN+rVV10 single point (16 atoms, 3×3×3 k-mesh, spin-polarised): 2.4 min on 4 vCPUs (Intel Xeon).", "Our DFT code, r²SCAN+rVV10 single point, 9 runs (spin-polarised, light settings): from 18 s (16 atoms, 72 k-points) to 2.5 min (32 atoms, 54 k-points) on 16 vCPUs, summing to 11 min.", "Our DFT code, r²SCAN+rVV10 relaxation, 4 runs (spin-polarised): from 2.9 min to 9.5 min (both of those: 32 atoms, 108 k-points, 2 steps) on 16 vCPUs, summing to 24 min.", "Our DFT code, r²SCAN+rVV10 single point (16 atoms, 72 k-points, light settings): 22 s on 4 vCPUs (Intel Xeon).", "Our DFT code, r²SCAN+rVV10 single point with band energies, 4 runs (32 atoms, spin-polarised): from 73 s (32 k-points, bands at 10 k-points) to 8.5 min (108 k-points, bands at 36 k-points) on 16 vCPUs, summing to 20 min.", "Our DFT code, r²SCAN+rVV10+SOC single point with band energies (32 atoms, 32 k-points, bands at 10 k-points): 15 min on 16 vCPUs (AMD EPYC).", "Together these used 19 vCPU-hours."]}}